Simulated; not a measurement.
{"property": "capture of carriers at a defect's level", "host": "silicon", "formula": "Si", "space_group": "Fd-3m", "defect": "Au on a site of Si next to an interstitial Fe", "symbol": "Au_Si–Fe_i", "level": "(0/-1)", "series": ["Capture at the levels of Au_Si–Fe_i in silicon", "Capture at the (0/-1) level of Au_Si in silicon, alone and with a neighbouring defect", "Capture at the (0/-1) level of Fe_i in silicon, alone and with a neighbouring defect"], "method": "Every value is calculated by DFT, and not measured, in our plane-wave PAW DFT code. Each is under its method's name: the screened hybrid HSE06; DD-r²SCAN, which is r²SCAN with a share of 1/ε∞ = 0.089 of unscreened exact exchange; the middle-range hybrid HISS; or plain r²SCAN, whose gap is too narrow. The cell has 216 sites, on r²SCAN's lattice, with a shifted 2×2×2 k-mesh and smooth cutoffs centred on 390 eV (HSE06) and 510 eV (DD-r²SCAN and r²SCAN). Each charge's start came from a search of many sites, shapes and spins in r²SCAN and HSE06, on an earlier build. HSE06 relaxed those starts. To find two states that a downhill path joins, one charge's structure is then given the other charge and relaxed. Each method relaxed both states at those spins, and followed each along the line through the minima, with closed shells kept unpolarised. Lower electronic states were searched for at both minima's structures, and not at the other points. The points take a looser SCF tolerance than the default, which moved a test's energy by under 0.2 meV. Where the carrier leaves its orbital on the defect, the difference of the two curves is extended as a straight line. Levels have Kumagai and Oba's correction (Phys. Rev. B 89, 195205), and count from that method's own band edges. Cross-sections follow Alkauskas, Yan and Van de Walle (Phys. Rev. B 90, 075202), on each method's anharmonic curves. All take HSE06's electron–phonon coupling with the bands within 26 meV of the edge, uncorrected for the cell's charge, and a point charge's Sommerfeld factor at HSE06's harmonic mean mass. That analysis is by our own code. There is no spin–orbit coupling, dispersion term, vibrational entropy or narrowing of the gap by vibrations.", "lab_check": {"result": "This kind missed most of the marks that were set before it was compared with measurements. Only its levels passed. The figures are HSE06's, mostly for Si, Ge and GaN, and no gate oxide or silicon nitride was checked.", "levels": "Passed in HSE06 and DD-r²SCAN, and missed in the other two. 55 of 57 were found, and missed by 0.13 eV on average (10% of the gap), and by up to 0.67. DD-r²SCAN's missed by 0.13, HISS's by 0.18 and r²SCAN's by 0.28. Differences within a host missed by 0.14 eV, which is 90% of their mean size, though those over 0.2 eV had the right sign in 93% of pairs. The only three in oxides (Ga₂O₃ and ZnO) were all about 0.4 eV too shallow (34 to 71% of their depth). HSE06's gaps of GaN and AlN are 8% too narrow, and the other hybrids' 5 to 16% too wide. Oxides' gaps may be further off.", "relaxation_energies": "Missed. 20 were too large by 0.17 eV on average (53% of the measured mean), as an offset and not a factor, and the other hybrids' were larger still. In GaN about 0.07 eV of that comes from how the measured ones are defined. Changes within a host were good to 28%, and those over 0.1 eV had the right sign in 96% of pairs. Ten phonon energies were 37% too low, largely as they leave out the ions beyond the cell.", "light": "Missed. All 16 energies were too low, by 0.45 eV on average (17%; DD-r²SCAN's missed by 12% and HISS's by 11%) and by up to 1.3 in ZnO, though changes over 0.2 eV within a host all had the right sign. Ten widths in GaN were within 11% on average, but their order was unreliable.", "cross_sections": "Missed badly. 30 of 44 got a value. The 16 that release under three times their relaxation energy were off by a median factor of 10, and by up to 10⁵. The other 14 were off by a median factor of about 6,000, and by up to 10¹⁰ or more, nearly all too low, as were all 7 at attractive centres.", "barriers": "Missed. The cross-sections' own had a value for only 11, which missed by 0.02 eV on average, or as much as their size. Of the 16 classical barriers on the curves, 8 were under 0.1 eV, and the rest were 0.12 to 2.3 eV. So a high barrier or a small cross-section here doesn't show that the real capture is slow."}, "known_error": "A random sample, of 69 levels of 25 defects, was repeated in HSE06 in a cell about twice as large, at one k-point. In gaps over 2 eV the levels moved by 0.3% of the gap on average, the relaxation energies by 1.5% of their mean and the barriers by 5% of theirs. In narrower gaps those were 1.3%, 7% and 27%, the last mostly in a few cases. Cross-sections typically moved under twofold, but at worst by over 10⁵ (in Ge). By the later, fuller set of those repeats, about one in nine distances between the minima, and one in seven Huang–Rhys factors, moved by 10% or more. Searching 26 crossings in all coordinates changed their barriers by about 20% of their mean, and lowered 5 by over 0.1 eV. In a small cell, VASP's HSE06 repeated 172 sums of the two relaxation energies to 0.3% of their mean in the wider gaps, and to 0.5% in the narrower. In one more it ended in another electronic state, and was 55% higher. A barrier that rests on an extended curve is rough. Searching 61 defects again, with three times the random moves, found a lower state at 7 of their 183 stable charges (4%).", "definitions": "Q is the mass-weighted distance along the straight line from the higher charge's minimum (x = 0) to the lower's (x = 1). A charge's relaxation energy is its energy at the other's structure above its own minimum. Its phonon energy is from the cell's curvature along Q about that minimum, and its Huang–Rhys factor counts the phonons in its relaxation. A barrier on the curves is the least classical energy at which the two states meet, with the carrier at its band's edge. Tunnelling or a crossing off the line can make a real activation energy far lower, and a repulsive centre's field adds to it. Marcus's is (released − λ)²/4λ, for the mean relaxation energy λ, where the two are within twofold. A capture is inverted if it releases more than the final charge's relaxation energy. Light's energies are vertical ones, between the level and that band's edge. They're given where they lie in the gap and both charges keep the carrier on the defect, and don't show that it glows. A width is at half height, for a Gaussian. It takes one vibration along the line for all those in the cell, and so is narrower than they would give wherever soft and stiff ones both take part. A cross-section is for direct capture by many phonons alone, into one final structure, and is the coefficient over √(3kT/m), with the density-of-states mass. It leaves out capture through excited or hydrogen-like states, other vibrations, Auger capture and light, so a real one can be far larger. The carrier is taken to be in its band, though many oxides trap holes by themselves. A host's atom between the sites, with an empty site beside it, has sometimes just swung aside by about 1 Å, with its bonds whole. A small v is a vacancy.", "notes_with_values_in_HSE06_unless_they_name_another_method": ["Some of these results are doubtful; see the notes after them."], "band_gap_eV": {"HSE06": 1.14, "DD-r²SCAN": 1.15, "r²SCAN": 0.77}, "level_above_valence_band_eV": {"HSE06": 0.79, "DD-r²SCAN": 0.78, "r²SCAN": 0.61}, "distance_between_the_minima_u½Å": {"HSE06": 2.38, "DD-r²SCAN": 2.34, "r²SCAN": 2.22}, "longest_move_of_an_atom_Å": {"HSE06": 0.14, "DD-r²SCAN": 0.14, "r²SCAN": 0.13}, "states": [{"charge": 0, "net_spin_μB": 3, "structure_in_HSE06": "One Au lies on a 4-fold site of Si, with 4 Si at 2.34 to 2.50 Å and 1 Fe at 2.54 Å. One Fe lies between the sites, with 9 Si at 2.45 to 2.83 Å and 1 Au at 2.54 Å. Those two atoms are 2.54 Å apart.", "relaxation_energy_eV": {"HSE06": 0.09, "DD-r²SCAN": 0.09, "r²SCAN": 0.07}, "phonon_energy_meV": {"HSE06": 15, "DD-r²SCAN": 15, "r²SCAN": 15}, "Huang_Rhys_factor": {"HSE06": 6.1, "DD-r²SCAN": 5.8, "r²SCAN": 4.7}}, {"charge": -1, "net_spin_μB": 4, "structure_in_HSE06": "One Au lies on a 4-fold site of Si, with 4 Si at 2.32 to 2.44 Å and 1 Fe at 2.52 Å. One Fe lies between the sites, with 9 Si at 2.43 to 2.87 Å and 1 Au at 2.52 Å. Those two atoms are 2.52 Å apart.", "relaxation_energy_eV": {"HSE06": 0.1, "DD-r²SCAN": 0.1, "r²SCAN": 0.09}, "phonon_energy_meV": {"HSE06": 15, "DD-r²SCAN": 14, "r²SCAN": 14}, "Huang_Rhys_factor": {"HSE06": 6.9, "DD-r²SCAN": 6.8, "r²SCAN": 6.6}}], "electron_capture": {"reaction": "Au_Si–Fe_i(0) + e⁻ → Au_Si–Fe_i(-1)", "centre": "neutral", "energy_released_eV": {"HSE06": 0.35, "DD-r²SCAN": 0.37, "r²SCAN": 0.16}, "barrier_on_the_curves_eV": {"HSE06": 0.21, "DD-r²SCAN": 0.29, "r²SCAN": 0.02}, "Marcus's_barrier_eV": {"HSE06": 0.16, "DD-r²SCAN": 0.2, "r²SCAN": 0.02}, "emitted_light_eV": {"HSE06": 0.24, "DD-r²SCAN": 0.27, "r²SCAN": 0.07}, "its_width_at_0_K_eV": {"HSE06": 0.08, "DD-r²SCAN": 0.08}, "absorbed_light_that_frees_the_carrier_eV": {"HSE06": 0.44, "DD-r²SCAN": 0.45, "r²SCAN": 0.23}, "doubts_on_the_cross_section": "In HSE06 the capture releases over three times its relaxation energy, where one vibration gives far too little, and other routes usually take over.", "direct_multiphonon_cross_section_at_300_K_cm²": {"HSE06": 1.1e-18, "DD-r²SCAN": 2.1e-19, "r²SCAN": 5e-17}, "its_range_among_the_hybrids_in_decades": 0.7, "in_HSE06": {"coupling_eV_per_u½Å": 0.0039, "coupling_taken_at": "Au_Si–Fe_i(0)", "Sommerfeld_factor_at_300_K": 1.0, "coefficient_at_300_K_cm³_per_s": 2.3e-11, "cross_section_cm²": {"150 K": 7.7e-20, "450 K": 4.6e-18}, "its_activation_energy_near_300_K_eV": 0.1}}, "hole_capture": {"reaction": "Au_Si–Fe_i(-1) + h⁺ → Au_Si–Fe_i(0)", "centre": "attractive", "energy_released_eV": {"HSE06": 0.79, "DD-r²SCAN": 0.78, "r²SCAN": 0.61}, "barrier_on_the_curves_eV": {"HSE06": "not found, as too few points count", "DD-r²SCAN": "not found, as the level stops moving", "r²SCAN": "not found, as too few points count"}, "Marcus's_barrier_eV": {"HSE06": 1.23, "DD-r²SCAN": 1.29, "r²SCAN": 0.87}, "emitted_light_eV": {"HSE06": 0.7, "DD-r²SCAN": 0.69, "r²SCAN": 0.54}, "absorbed_light_that_frees_the_carrier_eV": {"HSE06": 0.9, "DD-r²SCAN": 0.88, "r²SCAN": 0.7}, "no_cross_section": "The curves give none."}, "agreement_between_methods": {"the_level_lies": {"in the gap's upper half": "HSE06, DD-r²SCAN and r²SCAN"}, "the_electron's_capture_is": {"inverted": "HSE06, DD-r²SCAN and r²SCAN"}, "the_hole's_capture_is": {"inverted": "HSE06, DD-r²SCAN and r²SCAN"}, "range_of_λ_among_the_hybrids_as_percent_of_its_mean": 6}, "atoms_in_HSE06": {"orbital_that_takes_the_carrier": "By Löwdin's projections at x = 0.5 and one k-point, which can make like atoms differ, it has 27% on Si7 (mostly p), 11% on Au1 (mostly d), 10% on Si3 (mostly p) and 7% on Si2 (mostly p), and 10% on the half of the atoms that is furthest from the defect.", "bonds_and_near_distances_that_change_most_Å_from_0_to_-1": ["Si2–Fe1 2.832 → 2.638", "Si5–Fe1 2.453 → 2.565", "Si9–Fe1 2.709 → 2.814", "Si7–Fe1 2.543 → 2.639", "Si8–Fe1 2.708 → 2.621", "Si7–Au1 2.500 → 2.437"], "columns": "atom | place at x = 0, in Å from the defect's middle | move to x = 1, in Å | moments at x = 0 and 1, in μB", "nearest_atoms": ["Fe1 | -0.76 0.76 -0.67 | -0.06 -0.12 0.00 | 2.84 2.99", "Au1 | 0.76 -0.76 0.67 | 0.02 0.03 0.04 | -0.04 0.10", "Si1 | 2.12 -2.12 2.01 | -0.03 0.04 0.05 | 0.00 0.01", "Si2 | -0.78 -2.07 -0.66 | 0.05 0.07 -0.06 | 0.01 0.10", "Si3 | 2.07 0.78 -0.66 | -0.03 -0.06 -0.09 | 0.01 0.04", "Si4 | -2.10 -0.70 -2.11 | -0.03 -0.02 -0.08 | 0.05 0.06", "Si5 | 0.71 2.10 -2.11 | 0.01 -0.01 -0.01 | 0.05 0.04", "Si6 | -2.22 2.22 0.68 | 0.09 -0.05 0.03 | 0.03 0.06", "Si7 | -0.79 0.79 1.87 | 0.05 -0.08 0.10 | -0.06 0.10", "Si8 | -3.47 0.73 -0.72 | 0.03 -0.02 -0.01 | 0.01 0.03", "Si9 | -0.73 3.47 -0.72 | 0.03 -0.02 0.00 | 0.01 0.01", "Si10 | -0.70 0.70 -3.46 | -0.01 0.00 -0.01 | 0.00 0.01"]}, "curves_in_HSE06": {"columns": "x | Q in u½Å | the cell's energy in eV above its own minimum, of Au_Si–Fe_i(0) | of Au_Si–Fe_i(-1). Brackets mark a point that the curve leaves out, as one charge's electrons are changing their state there or before it, and a dash one that wasn't obtained.", "points": ["-3.29 | -7.83 | 2.611 | –", "-2.48 | -5.90 | 1.411 | (2.016)", "-1.69 | -4.02 | 0.618 | 1.110", "-1.04 | -2.48 | 0.219 | 0.569", "0.00 | 0.00 | 0.000 | 0.102", "0.25 | 0.60 | 0.009 | 0.055", "0.50 | 1.19 | 0.030 | 0.026", "0.75 | 1.79 | 0.061 | 0.008", "1.00 | 2.38 | (0.094) | 0.000", "2.12 | 5.06 | (0.309) | 0.256", "2.68 | 6.38 | – | 0.618", "3.44 | 8.19 | – | 1.420", "4.20 | 9.99 | – | 2.622"]}, "host_crystal": {"primitive_cell_Å": ["0.0000 2.7221 -2.7221", "-2.7221 -2.7221 0.0000", "0.0000 2.7221 2.7221"], "supercell_matrix": [[-3, -6, -3], [-3, 0, 3], [-3, 0, -3]], "nearest_image_Å": 16.3, "means_over_directions_in_HSE06": {"optical_permittivity": 11.22, "static_permittivity": 11.2}, "masses_of_one_band_and_valley_in_HSE06": {"electron": {"density_of_states": 0.32, "harmonic_mean": 0.26}, "hole": {"density_of_states": 0.57, "harmonic_mean": 0.22}}}, "notes_on_the_results": {"notes_with_values_in_HSE06_unless_they_name_another_method": ["In the search for starts Au_Si–Fe_i(0) had another spin within 0.1 eV, so its spin is undecided.", "In r²SCAN the search's lowest Au_Si–Fe_i(0) had a net spin of 1 μB, but that method's values here are at HSE06's spin.", "In the search for starts Au_Si–Fe_i(-1) had another spin within 0.1 eV, so its spin is undecided.", "In HSE06, DD-r²SCAN and r²SCAN the carrier changes its orbital on the defect between the minima. The curves keep to one orbital, so barriers beyond that change are less sure.", "In DD-r²SCAN the level stops moving along the line before it reaches the valence band. An excited state, which an extended curve may follow, or other motions could still take it there, so this doesn't show that holes are captured slowly.", "In HISS the calculation didn't finish."]}, "run_times": ["HSE06 relaxation and search for lower electronic states in our DFT code, 3 runs (217 atoms): 73 to 252 s each on one H100.", "HSE06 in our DFT code: both charges' relaxations, the points of both curves, and the searches for lower electronic states (217 atoms): 894 s on one H100.", "HSE06 relaxation of the perfect supercell, and band edges in the primitive cell, in our DFT code (216 atoms): 16 s on one H200.", "HSE06 electron–phonon couplings with the band edges in our DFT code (217 atoms): 749 s on one H100.", "DD-r²SCAN in our DFT code: both charges' relaxations, the points of both curves, and the searches for lower electronic states (217 atoms): 1,623 s on one H100.", "DD-r²SCAN relaxation of the perfect supercell, and band edges in the primitive cell, in our DFT code (216 atoms): 21 s on one H200.", "r²SCAN in our DFT code: both charges' relaxations, the points of both curves, and the searches for lower electronic states (217 atoms): 6,727 s on 32 vCPUs (Intel Xeon 6975P-C).", "r²SCAN relaxation of the perfect supercell, and band edges in the primitive cell, in our DFT code (216 atoms): 48 s on 32 vCPUs (AMD EPYC)."]}